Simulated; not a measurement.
{"formula": "C5H8N4OS", "space_group": "P2_1/c", "property": "orbital make-up of the electronic states", "method": {"name": "r²SCAN+rVV10, with Löwdin's projections of the states", "program": "our DFT code", "known_error": "In our tests on 61 crystals, our DFT code and VASP agreed within 0.05 eV on a centre and 1 point on a share nine times in ten, but another choice of orbitals often changes a share by 10 to 60% of itself, and typically moves a centre by 0.1 eV, or by 0.3 for an early metal's d and 0.7 for a metal's p."}, "notes": ["Our DFT code projects the states on free atoms' orbitals, made orthogonal by Löwdin's method, and our own script averages over energy, so counts and shares are approximate.", "A shell's centre is the mean energy of the middle 80% of its filled states, over all its element's atoms, and its marks are the means around their 10% and 90% points. Its count includes its share of the bonds, so a formally empty shell has one too.", "Energies are from the valence-band top, and states are counted down to −12 eV. A shell may have gaps between its marks, so its centre is a mean and needn't be a level. Weight in a distant band can pull a mark far out, and the centre too.", "The shares of the highest filled and the lowest empty state are means over any states that are degenerate with them. Those within 0.3 eV can differ, since a flatter band nearby can outweigh that state.", "The rest of the states lies in shells that aren't named, such as most elements' outer s, or in no orbital, as between the atoms.", "The remaining notes are on the crystal's structure and ground state.", "In a crystal of molecules, the gap in r²SCAN+rVV10 was typically 35 to 45% narrower than by G₀W₀ in our tests."], "caution": "Some of these results are doubtful; see the notes after them.", "structure": {"cell": {"a": 4.956, "b": 18.639, "c": 7.928, "beta": 90.74}, "sites": [["C", "4e", 0.084, 0.1629, 0.3755], ["C", "4e", 0.0536, 0.6265, 0.4108], ["C", "4e", 0.0962, 0.6806, 0.2715], ["C", "4e", 0.2403, 0.0868, 0.5689], ["C", "4e", 0.2652, 0.2079, 0.4501], ["H", "4e", 0.0468, 0.7339, 0.3201], ["H", "4e", 0.0951, 0.5562, 0.673], ["H", "4e", 0.1679, 0.5183, 0.1237], ["H", "4e", 0.2305, 0.4947, 0.555], ["H", "4e", 0.3077, 0.2368, 0.9204], ["H", "4e", 0.308, 0.6807, 0.2336], ["H", "4e", 0.4226, 0.0257, 0.7476], ["H", "4e", 0.4653, 0.6102, 0.4398], ["O", "4e", 0.1737, 0.1121, 0.0346], ["N", "4e", 0.0702, 0.0948, 0.4416], ["N", "4e", 0.2649, 0.0276, 0.6636], ["N", "4e", 0.2633, 0.5447, 0.6048], ["N", "4e", 0.2753, 0.5943, 0.4711], ["S", "4e", 0.4306, 0.164, 0.614]], "relaxed_in": "r²SCAN+rVV10", "starting_structure": "a measured one from the Crystallography Open Database"}, "values": {"filled_shells": {"C 2p": {"electrons_per_atom": 2.5, "centre_eV": -5.87, "lower_mark_eV": -9.5, "upper_mark_eV": -1.7}, "H 1s": {"electrons_per_atom": 0.5, "centre_eV": -7.31, "lower_mark_eV": -10.4, "upper_mark_eV": -4.0}, "O 2p": {"electrons_per_atom": 4.7, "centre_eV": -4.1, "lower_mark_eV": -8.0, "upper_mark_eV": -1.7}, "N 2p": {"electrons_per_atom": 3.8, "centre_eV": -5.53, "lower_mark_eV": -10.2, "upper_mark_eV": -1.3}, "S 3p": {"electrons_per_atom": 3.9, "centre_eV": -3.8, "lower_mark_eV": -7.7, "upper_mark_eV": -1.4}}, "shares_within_0.3_eV_of_the_valence_band_top_percent": {"C 2p": 44, "N 2p": 39, "S 3p": 13, "H 1s": 1, "the rest": 2}, "shares_within_0.3_eV_of_the_conduction_band_bottom_percent": {"C 2p": 56, "N 2p": 12, "S 3p": 9, "O 2p": 7, "H 1s": 4, "the rest": 11}, "shares_of_the_highest_filled_state_percent": {"C 2p": 49, "N 2p": 34, "S 3p": 14, "H 1s": 1, "the rest": 2}, "shares_of_the_lowest_empty_state_percent": {"C 2p": 58, "S 3p": 12, "N 2p": 11, "H 1s": 4, "O 2p": 2, "the rest": 12}}, "ground_state": {"method": "r²SCAN+rVV10", "program": "our DFT code", "energy_above_hull_meV_per_atom": 186, "magnetic_order": "none"}, "notes_on_the_results": {"notes": ["What a shell has below the lowest energy that is counted, as in the 2s bands of N, O and F, is left out, so its count can be short. That limit may run through a band here, so the marks and centres of H 1s and N 2p may depend on it.", "The remaining notes are on the crystal's structure and ground state.", "Its volume ends 6% smaller than in the measured structure from which it began. The calculation leaves out thermal and zero-point expansion."]}, "run_times": {"this_property": ["Our DFT code, r²SCAN+rVV10 single point with density of states (76 atoms, 60 k-points, 231-point k-mesh for the density of states): 2.1 min on 16 vCPUs (AMD EPYC)."]}}